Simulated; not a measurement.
{"material": "amorphous SiO₂/largely crystalline HfO₂ with an oxide layer of Li, at 3.6×10¹⁴ cations/cm²", "family": "thinner and thicker dipole layers between amorphous silica and largely crystalline hafnia", "design": {"dopant": "Li", "codopant": null, "share": 50, "cations": 4}, "added_cations_1e14_per_cm2": {"Li": 3.63}, "method": "Learned potentials made this structure. NEP89 quenched the two films, and PET-MAD relaxed them, and then, with every mass set to 25 u, melted the middle of the stack at 5000 K, held it at 3200 K for 4.5 ps, cooled it to 1400 K in 9 ps and then to 100 K, and relaxed it. r²SCAN at 500 eV (PAW, Γ point, dipole correction) then relaxed it for up to 12 steps, towards 0.12 eV/Å. Atoms tagged 0 stayed where the potentials put them, and those tagged 2 moved as one body. The undoped stacks' and crystalline oxides' values were calculated beforehand in the DFT code, with the same PAW files. A threshold shift is the vacuum step of a blank, which is the same stack with a layer of HfO₂, less this stack's. The blank's layer has as many cations as this one. What HSE06 adds to the blank is taken from a blank with eight. No cell was tested for whether bonds still join the silica to the hafnia.", "check_against_measurements": "At this dose the method failed its check. With La, Al and Y, mean shifts from the blank were 0.165 V off, where predicting no shift gives 0.166, though the three came out in the measured order. From the stack with no layer, which wasn't the check's zero, they were 0.05 V off. The measured values were interpolated or scaled from other doses, and the other elements and quantities are unchecked at this one. No measured shift was compared for Li.", "limits": "There is no silicon channel, gate metal or fixed charge, and the layer was put at the interface by hand. The potentials have no explicit long-range electrostatics. PET-MAD's energies favour large dipoles more than r²SCAN's do, so it probably exaggerates differences between layers. The slab's free faces can set its gap. The melt's height is fixed by an assumed volume for each oxide, which the added thickness mostly repeats.", "note": "This is one small glass. Its step scatters from glass to glass by 0.6 to 1.2 V, depending on the layer, so only the mean of many is a prediction. A state's shares are as the DFT code divides it among the atoms, and another division would give other shares.", "zero_of_the_shifts": "The blank only adds HfO₂ to HfO₂, which should shift nothing, yet its vacuum step lies 0.21 ± 0.05 V from that of the stack with no layer, for an unknown cause. So the zero of these shifts is unsure by about that much, and those from the blank were mostly more negative than the measured ones.", "threshold_shift_of_all_cells_V": {"mean": -0.721, "standard_error": 0.085, "cells": 127, "mean_from_the_stack_with_no_layer": -0.509}, "r2SCAN": {"vacuum_step_hafnia_less_silica_eV": 0.375, "slab_gap_eV": 3.729, "highest_filled_state_shares": {"O": 0.95, "Si": 0.0, "Hf": 0.04, "Li": 0.01}, "lowest_empty_state_shares": {"O": 0.69, "Si": 0.26, "Hf": 0.0, "Li": 0.05}, "threshold_shift_V": -1.718, "largest_force_left_eV_per_angstrom": 0.133, "dopants": {"Li": {"effective_coordination_number": 2.7, "oxygen_bond_angstrom": 1.913, "share_of_its_oxygens_on_Si": 0.25, "share_of_its_oxygens_on_Hf": 0.83}}, "Si_O_Si_bridges": 46, "oxygens_on_one_Si": 4, "O_O_bonds": 0}, "structure_from_the_learned_potentials": {"cell_angstrom": [10.5, 10.5, 27.0], "elements": "O O O O O Si Si O Si Si Si O Si Si O O O Si O Si Si O O Si Si Si O O O O O Si O O O O O O O O Si O O O Si O O O O O O O O Si O O O Si Si O Si Si Si O Si O Si O O O O O Hf O O O Hf O Hf O O O O O O O Hf O O O Hf Hf O O O O Hf O O O O O O Hf Hf O Hf O Hf O O Hf O O Hf Hf O O Hf O Hf O Hf O Hf O Hf O O Hf O Hf O O Hf O O O O O O O Hf Hf Li Li O Li O Li", "tags": "101011000000111100101101001100010011001110100001010111001011010010110110211222221212112212212221212111111112222111222112211211122212121221211211111111", "positions_angstrom": [[9.914, 7.457, 10.741], [6.463, 9.793, 5.217], [8.385, 5.774, 12.257], [7.145, 3.904, 5.598], [6.002, 4.696, 12.379], [9.335, 0.788, 8.992], [5.062, 9.721, 6.055], [4.737, 3.018, 6.141], [2.286, 0.317, 6.134], [1.471, 7.931, 7.404], [6.609, 5.971, 8.49], [3.157, 4.156, 7.871], [2.218, 5.737, 11.693], [9.758, 5.912, 11.27], [1.265, 8.164, 8.987], [9.825, 3.077, 14.101], [5.326, 6.929, 8.116], [5.747, 4.28, 6.332], [2.59, 7.201, 12.322], [3.699, 2.698, 7.331], [0.341, 8.714, 10.201], [4.725, 2.781, 11.187], [3.79, 0.089, 5.498], [4.592, 3.767, 12.47], [8.681, 3.822, 6.166], [6.807, 9.943, 8.484], [9.917, 9.974, 9.768], [4.097, 8.433, 10.631], [4.597, 8.189, 5.945], [6.177, 4.528, 7.883], [0.676, 4.201, 8.51], [3.817, 1.962, 10.093], [8.748, 3.639, 7.786], [8.982, 10.395, 5.278], [0.62, 5.51, 12.055], [6.841, 5.755, 10.048], [1.889, 9.407, 6.846], [8.011, 6.479, 7.769], [9.729, 2.196, 9.7], [7.685, 0.697, 9.011], [2.16, 4.233, 9.145], [4.516, 2.015, 8.55], [5.417, 0.824, 14.07], [9.978, 0.842, 7.494], [9.97, 1.032, 5.878], [5.452, 10.163, 7.594], [8.366, 7.775, 5.455], [2.44, 2.9, 10.008], [2.732, 6.909, 7.151], [1.437, 9.213, 11.288], [0.962, 0.732, 5.27], [3.551, 9.505, 13.033], [3.512, 0.46, 10.415], [2.912, 8.73, 11.763], [9.45, 2.54, 5.519], [2.49, 1.681, 7.008], [6.21, 7.349, 11.873], [7.912, 9.303, 5.796], [5.694, 8.62, 11.007], [6.497, 8.873, 9.641], [9.066, 6.73, 6.51], [6.805, 5.871, 11.646], [4.341, 6.862, 6.806], [4.889, 5.607, 5.901], [5.156, 9.968, 13.345], [9.337, 5.275, 5.828], [9.749, 3.689, 9.05], [5.921, 9.908, 11.916], [0.046, 7.358, 6.84], [2.318, 5.579, 10.063], [9.38, 4.813, 10.155], [7.828, 9.237, 7.43], [9.534, 9.448, 20.243], [1.648, 5.958, 17.603], [5.691, 8.802, 14.334], [0.147, 0.698, 19.964], [6.866, 7.698, 21.334], [5.714, 2.448, 21.773], [4.275, 2.446, 20.254], [2.906, 9.44, 21.716], [9.058, 9.469, 18.11], [0.462, 5.949, 21.779], [1.361, 9.407, 18.052], [5.715, 5.952, 21.773], [9.113, 4.337, 16.085], [9.378, 2.496, 18.035], [6.866, 4.199, 21.339], [2.905, 5.943, 21.727], [3.934, 0.671, 16.091], [0.148, 4.196, 19.967], [9.531, 2.448, 20.246], [2.532, 7.69, 17.541], [2.869, 0.697, 19.768], [5.395, 4.196, 19.958], [2.906, 2.439, 21.732], [3.943, 7.526, 15.968], [9.533, 5.948, 20.242], [3.599, 2.404, 18.144], [0.462, 2.446, 21.783], [7.026, 2.906, 14.723], [6.902, 5.817, 14.961], [4.434, 3.153, 13.904], [1.447, 8.282, 15.809], [5.29, 2.276, 15.485], [8.188, 4.291, 14.289], [6.813, 5.75, 17.761], [0.03, 9.515, 16.503], [5.396, 7.694, 19.948], [4.277, 5.944, 20.253], [2.872, 7.684, 19.768], [8.153, 2.452, 21.711], [8.166, 7.528, 17.634], [3.979, 9.409, 18.024], [4.119, 6.031, 18.123], [1.614, 7.694, 21.353], [1.613, 4.193, 21.359], [8.122, 4.198, 19.754], [9.139, 8.011, 15.986], [5.403, 6.074, 16.369], [8.122, 0.702, 19.754], [6.863, 0.699, 21.337], [9.327, 5.93, 18.164], [2.684, 0.613, 17.635], [8.153, 9.449, 21.704], [2.912, 4.303, 17.6], [1.394, 3.571, 16.531], [7.997, 0.895, 17.608], [2.87, 4.186, 19.775], [0.463, 9.446, 21.78], [4.279, 9.445, 20.245], [9.202, 0.693, 16.038], [1.615, 0.694, 21.355], [4.497, 4.222, 16.266], [0.15, 7.699, 19.959], [7.979, 4.16, 17.732], [5.715, 9.448, 21.767], [8.154, 5.952, 21.706], [1.153, 0.846, 16.324], [8.124, 7.696, 19.752], [6.396, 7.973, 16.808], [6.479, 0.18, 16.67], [5.393, 0.698, 19.952], [10.368, 2.484, 15.909], [5.093, 9.417, 16.214], [0.106, 5.486, 16.798], [2.704, 7.878, 14.516], [3.28, 4.734, 12.316], [3.756, 9.785, 9.132], [6.771, 2.618, 17.362], [7.365, 7.775, 14.828]]}, "structure_after_r2SCAN": {"cell_angstrom": [10.5, 10.5, 27.0], "elements": "O O O O O Si Si O Si Si Si O Si Si O O O Si O Si Si O O Si Si Si O O O O O Si O O O O O O O O Si O O O Si O O O O O O O O Si O O O Si Si O Si Si Si O Si O Si O O O O O Hf O O O Hf O Hf O O O O O O O Hf O O O Hf Hf O O O O Hf O O O O O O Hf Hf O Hf O Hf O O Hf O O Hf Hf O O Hf O Hf O Hf O Hf O Hf O O Hf O Hf O O Hf O O O O O O O Hf Hf Li Li O Li O Li", "tags": "101011000000111100101101001100010011001110100001010111001011010010110110211222221212112212212221212111111112222111222112211211122212121221211211111111", "positions_angstrom": [[9.907, 7.466, 10.726], [6.463, 9.793, 5.217], [8.351, 5.858, 12.239], [7.145, 3.904, 5.598], [5.982, 4.784, 12.415], [9.323, 0.803, 8.989], [5.062, 9.721, 6.055], [4.737, 3.018, 6.141], [2.286, 0.317, 6.134], [1.471, 7.931, 7.404], [6.609, 5.971, 8.49], [3.157, 4.156, 7.871], [2.181, 5.749, 11.666], [9.726, 5.925, 11.271], [1.247, 8.179, 8.977], [9.631, 3.443, 14.205], [5.326, 6.929, 8.116], [5.747, 4.28, 6.332], [2.505, 7.225, 12.248], [3.699, 2.698, 7.331], [0.316, 8.728, 10.19], [4.733, 2.845, 11.212], [3.79, 0.089, 5.498], [4.574, 3.829, 12.51], [8.681, 3.822, 6.166], [6.807, 9.943, 8.484], [9.876, 9.972, 9.747], [4.08, 8.494, 10.658], [4.597, 8.189, 5.945], [6.177, 4.528, 7.883], [0.676, 4.201, 8.51], [3.84, 2.008, 10.119], [8.748, 3.639, 7.786], [8.982, 10.395, 5.278], [0.592, 5.491, 12.019], [6.805, 5.794, 10.053], [1.889, 9.407, 6.846], [8.011, 6.479, 7.769], [9.728, 2.205, 9.702], [7.677, 0.725, 8.963], [2.159, 4.24, 9.144], [4.516, 2.015, 8.55], [5.083, 0.761, 14.372], [9.978, 0.842, 7.494], [9.97, 1.032, 5.878], [5.452, 10.163, 7.594], [8.366, 7.775, 5.455], [2.452, 2.916, 10.005], [2.732, 6.909, 7.151], [1.408, 9.273, 11.254], [0.962, 0.732, 5.27], [3.448, 9.51, 13.054], [3.545, 0.51, 10.443], [2.859, 8.748, 11.76], [9.45, 2.54, 5.519], [2.49, 1.681, 7.008], [6.203, 7.432, 11.878], [7.912, 9.303, 5.796], [5.66, 8.726, 11.077], [6.472, 8.968, 9.705], [9.066, 6.73, 6.51], [6.778, 5.95, 11.651], [4.341, 6.862, 6.806], [4.889, 5.607, 5.901], [5.037, 9.996, 13.447], [9.337, 5.275, 5.828], [9.744, 3.701, 9.058], [5.836, 10.004, 12.023], [0.046, 7.358, 6.84], [2.306, 5.597, 10.033], [9.345, 4.832, 10.14], [7.828, 9.237, 7.43], [9.232, 9.883, 20.378], [1.418, 6.393, 17.704], [5.586, 8.85, 14.427], [-0.155, 1.133, 20.098], [6.564, 8.132, 21.469], [5.412, 2.883, 21.908], [3.973, 2.881, 20.388], [2.604, 9.874, 21.85], [8.766, 9.91, 18.24], [0.16, 6.383, 21.914], [1.085, 9.817, 18.201], [5.413, 6.386, 21.908], [8.836, 4.656, 16.202], [9.08, 2.911, 18.186], [6.564, 4.633, 21.474], [2.603, 6.378, 21.862], [3.655, 1.143, 16.241], [-0.154, 4.631, 20.101], [9.229, 2.883, 20.381], [2.29, 8.128, 17.663], [2.567, 1.131, 19.903], [5.093, 4.631, 20.092], [2.604, 2.873, 21.867], [3.688, 7.966, 16.065], [9.231, 6.383, 20.377], [3.353, 2.837, 18.28], [0.16, 2.88, 21.918], [6.84, 3.058, 14.808], [6.683, 6.082, 15.074], [4.387, 3.24, 13.944], [1.205, 8.753, 15.925], [5.107, 2.598, 15.733], [7.924, 4.52, 14.408], [6.542, 6.188, 17.852], [-0.221, 9.944, 16.653], [5.094, 8.129, 20.083], [3.975, 6.379, 20.388], [2.57, 8.119, 19.902], [7.851, 2.887, 21.846], [7.892, 7.96, 17.768], [3.729, 9.847, 18.097], [3.877, 6.45, 18.212], [1.312, 8.128, 21.487], [1.311, 4.628, 21.494], [7.82, 4.633, 19.889], [8.88, 8.433, 16.126], [5.154, 6.505, 16.454], [7.82, 1.137, 19.889], [6.561, 1.134, 21.471], [9.046, 6.339, 18.279], [2.435, 1.03, 17.781], [7.851, 9.884, 21.839], [2.684, 4.724, 17.715], [1.118, 4.003, 16.701], [7.738, 1.317, 17.744], [2.568, 4.621, 19.91], [0.161, 9.881, 21.915], [3.977, 9.879, 20.38], [8.941, 1.112, 16.183], [1.313, 1.129, 21.489], [4.265, 4.604, 16.333], [-0.152, 8.134, 20.093], [7.712, 4.607, 17.869], [5.413, 9.883, 21.901], [7.852, 6.387, 21.841], [0.9, 1.264, 16.477], [7.822, 8.131, 19.886], [6.137, 8.423, 16.927], [6.168, 0.698, 16.785], [5.091, 1.133, 20.086], [10.128, 2.881, 16.04], [4.861, 9.858, 16.223], [-0.121, 5.776, 17.002], [2.44, 8.294, 14.676], [3.263, 4.777, 12.287], [3.796, 9.833, 9.175], [6.494, 3.077, 17.452], [7.243, 8.036, 14.958]]}, "run_times": ["melt and quench of 2 cells with the learned potential PET-MAD, 64 runs (150 atoms): 2,123 to 4,184 s each on 4 vCPUs (AMD EPYC, Intel Xeon).", "r²SCAN relaxation, 127 runs (150 atoms): 63 to 584 s each on 16 vCPUs (AMD EPYC, Intel Xeon).", "HSE06 single point, 4 runs (150 atoms): 293 to 664 s each on 16 vCPUs (AMD EPYC)."]}